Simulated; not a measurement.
{"formula": "Zn2V2O7", "space_group": "C2/c", "property": "doping limits", "method": {"name": "r²SCAN supercells of the charged native defects, at one k-point, corrected for their size, and set against HSE06's band edges", "program": "VASP 6.6.1, with our DFT code for the band edges and the permittivity, and pydefect 0.10.1 for the correction", "known_error": "Where two crystals' limits differed by 0.75 eV or more, the one with the lower value had reached the higher measured carrier density in 26 of 26 p-type pairs, mostly against three oxides, and 36 of 47 n-type ones, and in wide gaps the limits can be too hopeful by 0.7 eV or more."}, "notes": ["The limits are from vacancies of Zn, V and O; the vacancy of a whole V₂O₇ ion; interstitial Zn, V and O; the antisites O on Zn, O on V, Zn on O, V on O, V on Zn and Zn on V. Of the sites of O, only three were calculated. Net charges are in brackets, with any spin. With its electrons paired, each is taken at its usual charges, or, if it has none, at growing charges of both signs, up to one that is too great for it, and beyond 4 only as far as its ions' full charges lead. Unpaired electrons are tried where one of those states has a level for them. A listed state needn't be the defect's stable one anywhere in the gap, and at a high charge may include carriers that the host traps beside it. No molecular ion was calculated as an interstitial. The supercell has 88 atoms, and its images lie 10.1 Å apart. There, at one mean-value k-point, away from Γ, VASP relaxed 116 defect structures with PBEsol, and then, with r²SCAN, each defect's best at each charge that it held. A relaxation stops, often at its first step in the second functional, once it is predicted to gain under 4 meV more in the first or 8 meV in the second, and that gain is counted. One that runs out of steps may have up to 50 meV left. The size correction (after Kumagai and Oba) uses a static permittivity of 8.7 to 10.6 by axis.", "A limit is the Fermi level at which the first of these native defects costs nothing, and says nothing of whether a dopant dissolves or is shallow.", "Aligned by the mean electrostatic potential, HSE06's valence-band top lies 0.78 eV below r²SCAN's, and its conduction-band bottom 0.50 eV above r²SCAN's, whose gap is 2.76 eV with the supercell's settings. HSE06 can make a gap this wide too narrow, and both limits too hopeful. In our tests the limits were up to 0.7 eV too hopeful in main-group oxides and nitrides, and the gaps fell shortest in salts, while those of titanates and a tantalate were about right. The chemical potentials are bounded by the crystal's competing phases, calculated in our DFT code with r²SCAN at 0 K, and by O₂ at 1000 K and 1 bar, with free energies from CODATA and the NIST-JANAF tables. Any lower form of its own formula is ignored.", "The remaining notes are on the crystal's structure and ground state.", "In our tests on thirteen oxides of pentavalent V, the gap in r²SCAN was from 13% narrower than the measured one to 30% wider, and more often wider."], "caution": "Some of these results are doubtful; see the notes after them.", "values": {"host_band_gap_eV": 4.04, "p_type_limit_above_valence_band_eV": 1.5, "n_type_limit_below_conduction_band_eV": 0.0, "growth_for_these_limits": "the best for each doping", "are_only_lower_bounds": true}, "structure": {"cell": {"a": 7.47, "b": 8.262, "c": 10.1, "beta": 111.62}, "sites": [["Zn", "8f", 0.1773, 0.0744, 0.4791], ["V", "8f", 0.2436, 0.255, 0.7936], ["O", "4e", 0, 0.6879, 0.25], ["O", "8f", 0.1108, 0.096, 0.105], ["O", "8f", 0.2156, 0.2703, 0.3618], ["O", "8f", 0.2169, 0.4163, 0.1143]], "relaxed_in": "r²SCAN", "starting_structure": "a calculated one from the Materials Project"}, "ground_state": {"method": "r²SCAN", "program": "our DFT code", "energy_above_hull_meV_per_atom": 0, "magnetic_order": "none"}, "notes_on_the_results": {"notes": ["p-type limit: 1.50 eV, counted from the valence-band top into the gap. With the Fermi level there, V on Zn (2+, spin 1/2) and interstitial Zn (2+) cost nothing. This is in the growth that favours p-type doping most, with chemical potentials, counted from the elements at 0 K, of −2.36 eV for Zn, −6.13 eV for V and −1.10 eV for O, in equilibrium with O₂ gas at 1000 K and 1 bar.", "In that growth, with the Fermi level at the valence-band top, the formation energies, in the order in which the donors would pin it, are −3.00 eV for V on Zn (2+, spin 1/2), −3.00 eV for interstitial Zn (2+), −2.76 eV for the O vacancy (2+), −3.99 eV for V on Zn (3+), −4.28 eV for Zn on O (4+), −4.87 eV for interstitial V (5+), −3.68 eV for the V₂O₇ vacancy (4+), −3.27 eV for interstitial V (4+, spin 1/2), −2.33 eV for Zn on O (3+, spin 1/2), −3.98 eV for V on O (6+, spin 1/2), −3.13 eV for V on O (5+, spin 1), −4.37 eV for V on O (7+), −1.63 eV for V on O (4+, spin 3/2), −0.26 eV for the O vacancy (+, spin 1/2), 0.01 eV for V on O (3+, spin 2), 0.02 eV for Zn on O (2+), 0.36 eV for interstitial Zn (+, spin 1/2), 3.57 eV for V on O (2+, spin 5/2), 4.68 eV for O on Zn (+, spin 1/2) and 6.20 eV for V on O (+, spin 1). For a lower form of V on O (7+) there is only a rough estimate from PBEsol, by which it would pin the Fermi level later. V on Zn (2+, spin 1/2) has 5 O at 1.77 to 2.00 Å, where Zn had 5 O at 1.94 to 2.09 Å.", "n-type limit: 0.00 eV, counted from the conduction-band bottom into the gap. With the Fermi level there, the Zn vacancy (2−) costs nothing. By HSE06's edges that is too near the edge to tell whether n-type doping is hindered. This is in the growth that favours n-type doping most, with chemical potentials, counted from the elements at 0 K, of −1.01 eV for Zn, −3.39 eV for V and −2.27 eV for O, in equilibrium with solid Zn₃V₂O₈ from the Materials Project and solid V₅O₉.", "In that growth, with the Fermi level at the conduction-band bottom, the formation energies, in the order in which the acceptors would pin it, are −0.01 eV for the Zn vacancy (2−), 0.71 eV for interstitial O (2−), 1.31 eV for Zn on V (3−), 3.32 eV for the V vacancy (5−), 4.24 eV for the V vacancy (4−, spin 1/2), 2.64 eV for Zn on V (2−, spin 1/2), 6.89 eV for O on V (5−), 3.64 eV for O on Zn (2−), 7.66 eV for O on V (4−, spin 1/2), 6.69 eV for O on V (3−), 2.42 eV for interstitial O (−, spin 1/2), 7.25 eV for O on V (2−, spin 1/2), 5.29 eV for O on Zn (−, spin 1/2), 5.85 eV for V on O (−) and 10.02 eV for O on V (−). Where a defect costs more at a greater charge, by these energies it never takes that charge with the Fermi level in the gap. Around the Zn vacancy (2−), its 5 nearest O (at first 1.94 to 2.09 Å away) move about 0.15 Å outwards.", "O on Zn (2+) and O on V (+) are left out, since each doesn't hold that charge here, and takes electrons from the valence band or from distant atoms. The V₂O₇ vacancy (3+), the V vacancy (6−), O on Zn (4−), O on Zn (3−), O on V (7−), O on V (6−), Zn on O (2−), Zn on O (−), V on O (3−) and V on O (2−) are left out, since each doesn't hold that charge here, and gives electrons to the conduction band or to distant atoms. Whether a defect holds a charge was tested only in PBEsol or r²SCAN, so a state that is left out might be held with the Fermi level between r²SCAN's band edge and HSE06's. The n-type limit lies beyond r²SCAN's own band edge, so such a state could pin the Fermi level sooner. A hole or an electron in a wide orbital that is made of a band's own states is taken to move with that band's edge from r²SCAN to HSE06. The formation energies above include that change, which is 0.50 eV for interstitial Zn (+, spin 1/2).", "A self-trapped electron in the perfect crystal, which isn't counted here, costs nothing with the Fermi level 0.33 eV below the conduction-band bottom, so by this method it pins the Fermi level there first."]}, "run_times": {"this_property": ["Our DFT code, r²SCAN single point (22 atoms, 30 k-points): 11 s on 4 vCPUs (AMD EPYC).", "Our DFT code, HSE06 single point with band energies (22 atoms, 30 k-points, bands at 2 k-points): 1.9 min on 16 vCPUs (AMD EPYC).", "Our DFT code, r²SCAN single point with band energies (22 atoms, 75 k-points, bands at 4 k-points): 13 s on 4 vCPUs (AMD EPYC).", "Our DFT code, r²SCAN DFPT Γ-point phonons, permittivity and Born charges with their ground state (22 atoms, 48 k-points, further k-points of its own for the field's response): 45 s on 16 vCPUs (AMD EPYC).", "pydefect, finite-size charge corrections, 160 runs: 2 to 4 s each on 4 vCPUs, summing to 7.0 min.", "Its runs, timed or not, include those on the perfect crystal, and any on an element, but not those behind its hull of competing phases."]}}